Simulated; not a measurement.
{"formula": "Zr6IrZn", "space_group": "R-3", "property": "optical response and colour of a metal", "method": {"name": "r²SCAN", "program": "dft", "known_error": "In our tests on 21 metals, its reflectance near 633 nm missed the measured one by 4 percentage points in the median, but by 19 to 28 in copper, TiN and AuAl₂, and in an earlier test by 38 in VN."}, "notes": ["The spectrum is that of independent particles, without local fields or spin–orbit coupling. The free electrons' damping isn't calculated, but taken as 0.1 eV. The transitions between bands are smeared by 0.1 eV, and their lifetimes, which would smooth peaks and dips, are left out.", "A reflectance is a flat surface's at normal incidence, and the colour is that of its mirror reflection in daylight. They and ε are means over polarisations. The film is free-standing and has that mean ε, and the sunlight is AM1.5G. The sphere is far smaller than the wavelength, and a value for a range is a mean over photon energy.", "The lowest plasmon is taken as the first energy at which ε₁ rises through zero with an ε₂ under 2, or under 5 if that zero is sharp. The strongest peak of energy loss can lie far higher. Over 8 eV ε₁ often grazes zero, so the plasmon can be many eV wide, and another zero could have counted. Its energy hasn't been tested against measurement."], "structure": {"cell": {"a": 7.982, "c": 8.902}, "sites": [["Zr", "18f", 0.0072, 0.2406, 0.235], ["Ir", "3a", 0, 0, 0], ["Zn", "3b", 0, 0, 0.5]], "relaxed_in": "r²SCAN", "starting_structure": "a calculated one from the Alexandria database"}, "values": {"unscreened_plasma_energy_of_free_electrons_eV": 3.28, "polarisation_of_plasmon_and_onset": "none, as they are those of the mean ε", "lowest_plasmon_eV": 15.93, "interband_onset_eV": null, "reflectance_percent": {"450 nm": 58, "550 nm": 64, "633 nm": 63, "650 nm": 63}, "permittivity_at_633_nm": {"ε1": -6.5, "ε2": 27}, "interband_ε2": {"0.5 eV": 95, "0.75 eV": 68, "1 eV": 47, "1.25 eV": 38, "1.5 eV": 34, "2 eV": 26, "3 eV": 13, "5 eV": 9.5}, "plasmonic_quality_−ε1/ε2_at_633_nm": 0.24, "colour_CIELAB": {"L*": 83, "a*": -1, "b*": 5, "C*": 5}, "sunlight_absorbed_by_an_opaque_piece_percent": 36, "daylight_through_a_10_nm_film_percent": 19, "width_of_hyperbolic_range_eV": 0.0, "absorption_of_a_small_sphere_in_water_um2_per_um3": {"400 to 700 nm": 15, "700 to 1350 nm": 3.9}, "mean_interband_ε2_from_800_to_2500_nm": 53}, "ground_state": {"method": "r²SCAN", "program": "dft", "energy_above_hull_meV_per_atom": 80, "magnetic_order": "none"}, "notes_on_the_results": {"notes": ["With the transitions between bands, the lowest plasmon lies at 15.93 eV, where the mean ε₁ rises through zero and ε₂, with the free electrons' part, is 0.68.", "The mean ε₂ of the transitions between bands is already over 1 at 0.3 eV, the lowest energy that is looked at, so no onset is given. A clear window, in which it stays under 1 just above the plasmon, is looked for only where the plasmon lies under 5 eV.", "At 633 nm, depending on the polarisation, it reflects 64% across c and 62% along c, a contrast of 2 points.", "The absorption of a small sphere of it in water has no strong, clear peak between 0.5 and 5 eV, but rises to 54 μm² per μm³ by 5 eV. The sphere's plasmon needs ε₁ near −3.5 and a small ε₂.", "From 1.15 eV to 1.60 eV, ε₁ is negative for one polarisation and positive for another. But to count as hyperbolic it has to be larger in size than ε₂ in both, and no such range is 0.05 eV wide. Within that stretch it comes nearest at 1.36 eV, where ε is −8.1 + 36i across c and 4.6 + 37i along c."]}, "run_times": {"this_property": ["r²SCAN single point with independent-particle optics (8 atoms, 432 k-points, 135 bands, k·p interpolation between the k-points): 87 s on 4 vCPUs (AMD EPYC)."]}}